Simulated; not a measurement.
{"fragment": "Si2Cl6", "formula": "Si2Cl6", "covered_by": "N(CH3)2*, 5 in the cell, or 3.7 a nm²", "face": "C54-TiSi₂(111)", "about": "Part of a network of reactions for the thermal atomic layer deposition of TiSi2 on itself. The slab was cut from the crystal at rev-vdW-DF2's lattice (a = 4.805, b = 8.267, c = 8.541 Å), and is 6.9 Å thick, with its lowest 42% of atoms held and Si outermost. In rev-vdW-DF2 it had the lowest surface energy of 26 endings of 9 low-index faces that aren't polar, each in its smallest cell, at chemical potentials midway between those of the film's equilibria with its two neighbouring solids. In rev-vdW-DF2's tests of this slab with Cl, CO and an adatom, a finer k-mesh than the energies' moved an energy of adsorption by up to 0.01 eV (1.1%), a wider cell (where the site was the same) by 0.006 eV (0.5%), and more held layers by 0.04 eV (3.5%), where the percentages are of those energies' mean size. The film is taken to be this form of the crystal, though it may grow in another, or be amorphous.", "method": "Plane-wave PAW DFT in our DFT code. rev-vdW-DF2 made the structures and vibrations, from starts that learned potentials proposed, and r²SCAN+rVV10, optB88-vdW and RPBE are single points on those structures. optB88-vdW is close kin to rev-vdW-DF2, so their agreement shows little. RPBE has no dispersion, so it binds large fragments too weakly, to the slab and to each other. A star marks what is adsorbed. Energies are electronic, with no zero-point energy unless they say so. PET-MAD ran with D3 dispersion. The slab is Ti24Si48, with its lowest 30 atoms held, in a cell of 1.36 nm² by 27.5 Å, with a dipole correction. Its k-mesh is 2×2 shifted for structures and 3×3 for energies, which are extrapolated from a Gaussian smearing of 0.2 eV. Each energy had a search for lower electronic states. rev-vdW-DF2's also tested for a magnet, and the other methods have spin only where it found one. In a bond or a structure the slab's atoms are marked (s) and the layer's (l), and z is from the slab's highest atom under the layer alone. Atoms count as bonded within 1.22 times the sum of their covalent radii plus 0.1 Å, and hollows of different stacking aren't told apart. Wavenumbers are with the slab held still, so by the reduced mass the stretch of a bond to one of its atoms is too low, by up to about half where that atom is much the lighter. The layer is held still too, so the stretch of a heavy atom's bond to one of its light atoms can be several times too low. The layer's copies are spectators, and whatever the equation names is added to them. Every structure has that same count, which stay whole on the slab but are arranged anew, and its energy is taken against the layer alone, as its own search arranged it, which needn't be the lowest way. What is added can squeeze the spectators into the rest of a small cell, which can cost more than on a wide face at this coverage. Only a metal atom that is added, bare or in a complex, may bond to spectators, and not if one of its ligands is their like. Any other bond to one counts as another species, and so as another step. Whether such a layer would form, or last at a process's temperature, isn't tested here.", "the_layer_alone_in_rev-vdW-DF2": {"copies_by_their_bonds": {"N to 1 Si and 1 Ti": 3, "N to 1 Si": 2}}, "known_errors": ["Against 9 binding energies of H, O and small molecules on Ru, Rh and Ir, derived from measurements, the mean absolute error was 0.33 eV (29% of the mean size) in rev-vdW-DF2, 0.49 (43%) in r²SCAN+rVV10, 0.33 (29%) in optB88-vdW and 0.29 (25%) in RPBE. In rev-vdW-DF2, all of them were too strong. RPBE's error is mostly that of NH₃ and two alkanes, which it binds too weakly or not at all. In rev-vdW-DF2, 7 differences between them of over 0.2 eV (0.61 on average) were 25% off, and 100% had the right sign. So rev-vdW-DF2 missed our pass mark (0.2 eV and 25%, with differences under 50% off and 85% right in sign). Trends between faces are barely tested. No measured case had a halogen, a precursor or a large ligand, or was on Mo or a compound.", "That check is of clean faces. Among spectators only two values were checked, water's binding among O on Ru and CO's barrier to burning among O on Rh (with 0.44 of a layer, against the measured 0.5), and the mean absolute error was 0.18 eV (20% of the mean size) in rev-vdW-DF2, 0.33 (37%) in r²SCAN+rVV10, 0.18 (21%) in optB88-vdW and 0.27 (30%) in RPBE. These are too few for a pass.", "A lower arrangement may exist. A fragment that is no step's reactant has seldom had such a start.", "Of 161 random states and tops on covered faces, a search twice as long from another seed found one lower by over 0.1 eV for 29 (18%), by 1.12 eV at most, and only a higher one for 25. It found one for 1 of the 2 that had none.", "In 14 random cases with no spin in the narrower cells, VASP's r²SCAN+rVV10 gave the saddles' heights over their two ends within 0.008 eV of this program's on average (1.0% of their mean size), and 0.04 eV at worst."], "search": "The learned potential PET-MAD relaxed 56 starts, and then 32 changes to the lowest. The starts brought the free molecule down onto the layer or into a hole in it, or took its poses from the clean face, so a lower form may lie behind a barrier. Another learned potential relaxed the lowest again. DFT relaxed 4 of the proposed structures.", "reaction": "Si2Cl6(g) → Si2Cl6*", "its_energy_eV": {"covered": {"rev-vdW-DF2": -0.48, "r²SCAN+rVV10": -0.51, "optB88-vdW": -0.69, "RPBE": 0.31, "range": "1.00 eV, 201% of their mean size (0.21 eV without RPBE)", "signs": "differ, but only by RPBE's"}, "clean": {"rev-vdW-DF2": -0.49, "r²SCAN+rVV10": -0.5, "optB88-vdW": -0.65, "RPBE": 0.38}}, "rise_from_the_clean_face_eV": {"rev-vdW-DF2": 0.01, "r²SCAN+rVV10": -0.01, "optB88-vdW": -0.04, "RPBE": -0.07, "range": "0.08 eV, of values near zero (0.05 eV without RPBE)", "signs": "too near zero to tell"}, "in_rev-vdW-DF2": {"bonded": "it lies clear of the slab", "bonded_on_the_clean_face": "no bond to the slab", "bonds_to_the_slab_Å": "none, and the nearest contact is 3.62 Å", "own_bonds_Å": {"Cl1–Si2": 2.05, "Si2–Cl3": 2.05, "Si2–Cl4": 2.05, "Si2–Si5": 2.34, "Si5–Cl6": 2.05, "Si5–Cl7": 2.05, "Si5–Cl8": 2.05}, "bader_charge_e": -0.03, "bader_charges_e": {"Cl1": -0.72, "Si2": 2.16, "Cl3": -0.72, "Cl4": -0.72, "Si5": 2.13, "Cl6": -0.72, "Cl7": -0.72, "Cl8": -0.72}, "work_function_eV": {"the_layer_alone": 3.29, "with_it": 3.36}, "wavenumbers_cm-1": "9 14 16 26 30 37 49 59 66 116 118 123 164 168 195 198 227 328 430 560 564 572 579 591", "to_the_nearest_spectators_Å": ["Cl4–H(l) 2.87", "Cl4–H(l) 3.03", "Cl7–H(l) 3.04"], "structure_Å": "Cl1 0.00 0.00 5.58; Si2 1.38 1.48 5.24; Cl3 3.07 1.11 6.34; Cl4 1.86 1.55 3.26; Si5 0.46 3.52 5.92; Cl6 1.79 5.04 5.57; Cl7 -1.27 3.87 4.86; Cl8 0.02 3.46 7.92; H(l) 0.53 -0.90 2.56; H(l) -0.91 1.97 2.11; H(l) 0.70 4.67 2.69"}, "run_times": ["a search for a fragment's layers with the learned potential PET-MAD (180 atoms): 5,243 s on 16 vCPUs (AMD EPYC).", "anneals by molecular dynamics, and relaxations with a learned potential, and not DFT (117 atoms): 127 s on one shared H100.", "relaxations with a learned potential, and not DFT, 2 runs (117 to 125 atoms): 1 to 2 s each on one shared H100.", "rev-vdW-DF2 relaxation of a slab in our DFT code, 8 runs (117 to 125 atoms): 136 to 307 s each on 16 vCPUs (AMD EPYC).", "rev-vdW-DF2 single point on a slab in our DFT code, with a search for lower electronic states, 4 runs (117 to 125 atoms): 24 to 427 s each on 16 vCPUs (AMD EPYC, Intel Xeon).", "a search for a fragment's poses with the learned potential PET-MAD (80 atoms): 564 s on 16 vCPUs (AMD EPYC).", "a search for a fragment's poses among spectators with the learned potential PET-MAD (125 atoms): 420 s on 16 vCPUs (Intel Xeon).", "r²SCAN+rVV10 single point on a slab in our DFT code, with a search for lower electronic states, 2 runs (117 to 125 atoms): 172 to 289 s each on 16 vCPUs (AMD EPYC, Intel Xeon).", "optB88-vdW single point on a slab in our DFT code, with a search for lower electronic states, 2 runs (117 to 125 atoms): 107 to 151 s each on 16 vCPUs (Intel Xeon).", "RPBE single point on a slab in our DFT code, with a search for lower electronic states, 2 runs (117 to 125 atoms): 59 to 80 s each on 16 vCPUs (Intel Xeon).", "rev-vdW-DF2 force constants of an adsorbate by finite differences in our DFT code, 2 runs (125 atoms): 393 to 400 s each on 16 vCPUs (AMD EPYC)."]}